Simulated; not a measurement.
{"formula": "TlCl", "space_group": "Pm-3m", "property": "the electronic and static permittivities, Born charges and optical vibrations at Γ", "method": {"name": "the dielectric response, starting from the crystal as relaxed in LDA", "program": "our DFT code", "run_in": "LDA", "as_run": ["Our DFT code calculated the response to a field and the vibrations at Γ by perturbation theory in LDA, for the relaxed crystal."], "by_quantity": ["birefringence: LDA, of the electrons alone, at long wavelengths; in size", "refractive index: LDA, of the electrons alone, at long wavelengths"], "in_general": "Perturbation theory gives the electronic permittivity and, except in most magnets, the Born charges. Where it can't take the ground state's functional, another stands in. Harmonic vibrations give the ions' part. Against measurements, r²SCAN's electronic permittivity was typically 5% off (HSE06's 2%), at worst 31% high or 66% low, and the top frequency 3%. Across 120 crystals, r²SCAN's static permittivity was typically 4% off below 20, and 21% above. Our DFT code gives the electrons' response and force constants. A repeat uses VASP. Our own scripts take slopes where runs give only forces or Berry phases, impose symmetry and sum rules, find the modes, and apply Gonze and Lee's formulas."}, "notes": ["Our DFT code calculated the response to a field and the vibrations at Γ by perturbation theory in LDA, for the relaxed crystal."], "values": {"electronic_permittivity": 6.35, "static_permittivity": 43.8, "refractive_index": 2.519, "birefringence": 0, "lowest_optical_vibration_at_Γ_in_cm⁻¹": 64, "highest_vibration_at_Γ_without_the_longitudinal_shift_in_cm⁻¹": 64, "highest_vibration_at_Γ_with_the_longitudinal_shift_in_cm⁻¹": 168}, "structure": {"cell": {"a": 3.694}, "sites": [["Tl", "1a", 0, 0, 0], ["Cl", "1b", 0.5, 0.5, 0.5]], "relaxed_in": "LDA", "starting_structure": "a measured one from the Crystallography Open Database"}, "notes_on_the_results": {"notes": ["Electronic permittivity ε∞, with the ions held: 6.35. Well below the gap and above the vibrations, the mean gives a refractive index of 2.519.", "Born charges in e, as means over directions: Tl +2.17, Cl −2.17.", "Static permittivity, with the ions free and the cell held: 43.8. The ions' part comes from the vibration at 64 cm⁻¹, whose kinetic energy is 85% Cl and 15% Tl.", "Optical vibrations at Γ, without the longitudinal shift, in cm⁻¹: 64* (×3). Those marked * are infrared-active. With the field that a long polar wave brings, the highest frequency in any direction is 168 cm⁻¹."]}, "run_times": {"this_calculation": ["Our DFT code, LDA DFPT Γ-point phonons, permittivity and Born charges with their ground state (2 atoms, 250 k-points, 768-point non-uniform k-mesh for the field's response in a reduced basis): 11 s on 4 vCPUs (Intel Xeon).", "Our DFT code, LDA DFPT Γ-point phonons with their ground state (2 atoms, 1,024 k-points): 4 s on 4 vCPUs (Intel Xeon).", "Together these used 60 vCPU-seconds."]}}